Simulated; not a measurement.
{"formula": "LiSm2IrO6", "space_group": "P2_1/c", "property": "band gap", "method": {"name": "HSE06, without phonons or spin–orbit coupling", "program": "our DFT code", "known_error": "In our one test on a magnet of a 4d or 5d metal HSE06's gap was about 2 eV wider than the measured one, and in 44 magnetic insulators of 3d metals it missed by 0.7 eV on average."}, "notes": ["Whether the gap is direct is judged in the zone of the magnetic cell, which is twice as large as the crystal's primitive cell and folds its bands.", "Real 4f levels can lie within the gap, and absorb light below it.", "Spin–orbit coupling, which is left out, may change this gap.", "An atomic sphere holds only a third to three quarters of a 4d or 5d ion's spin.", "The remaining notes are on the crystal's structure and ground state.", "Sm is calculated as trivalent, with its 4f electrons held in the core, so their moment and levels are left out. Its PAW file is pslibrary's, regenerated with an added f projector that was set by agreement with VASP.", "Sm's empty 4f level may really lie below the conduction band, and narrow the gap.", "The ground state's values with spin–orbit coupling are our DFT code's without it, plus the changes that VASP finds in r²SCAN, since our DFT code can't add it with our PAW files that hold 4f electrons in the core.", "The magnetic orders were compared without spin–orbit coupling, which is strong on Ir, and can change which is lowest.", "r²SCAN can choose the wrong magnetic order, or give one to a crystal that really has none."], "caution": "Some of these results are doubtful; see the notes after them.", "values": {"band_gap_eV": 1.52, "gap_type": "direct", "least_direct_gap_eV": 1.52, "band_gap_with_spin_orbit_eV": null, "sizes_of_the_largest_moments_within_atomic_spheres_μB": {"Ir": 0.89, "O": 0.18}}, "structure": {"cell": {"a": 5.336, "b": 5.72, "c": 9.215, "beta": 123.4}, "sites": [["Li", "2a", 0, 0, 0], ["Sm", "4e", 0.2269, 0.0755, 0.7453], ["Ir", "2d", 0.5, 0, 0.5], ["O", "4e", 0.1437, 0.1869, 0.4481], ["O", "4e", 0.2755, 0.7132, 0.4477], ["O", "4e", 0.3517, 0.032, 0.2503]], "relaxed_in": "r²SCAN", "starting_structure": "a measured one from the Crystallography Open Database"}, "ground_state": {"method": "r²SCAN", "program": "our DFT code", "energy_above_hull_meV_per_atom": 0, "band_gap_eV": 0.32, "band_gap_with_spin_orbit_eV": 0.35, "magnetic_order_without_4f_moments": "antiferromagnetic"}, "notes_on_the_results": {"notes": ["HSE06 can hold up moments and open a false gap in a compound of a 4d or 5d metal that is really a metal, as many ruthenates and molybdates are.", "HSE06 with spin–orbit coupling isn't set up here for magnets. The change that the coupling makes in VASP's r²SCAN would leave a gap of 1.55 eV, but what it does to this partly filled shell there needn't hold in HSE06.", "The remaining notes are on the crystal's structure and ground state.", "The ground state's band edges weren't searched for again with spin–orbit coupling, so its gap with that may be too wide.", "By the formula's charges, its Ir has four 5d electrons, and in an octahedron spin–orbit coupling usually leaves such an ion with no moment (J = 0). So the real crystal may well have no moments on Ir, and no order of them. In our tests K₂OsBr₆ and Ba₂YIrO₆ kept their moments even with the coupling, though both are really non-magnetic (Warzanowski et al., doi:10.1103/PhysRevB.108.125120, 2023; and Hammerath et al., arXiv:1707.06027, 2017)."]}, "run_times": {"this_property": ["Our DFT code, HSE06 single point with band energies (40 atoms, 16 k-points, bands at 5 k-points, spin-polarised): 20 min on 16 vCPUs (AMD EPYC)."]}}